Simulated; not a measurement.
{"formula": "Hf3TiN4", "space_group": "Pm-3m", "property": "a calculation that gave no result", "of": {"calculation": "the vibrations' shifts with pressure"}, "method": {"name": "the vibrations' shifts with pressure, for the crystal as relaxed in r²SCAN", "program": "dft"}, "caution": "The crystal's structure or ground state is in some doubt; see the notes after the results.", "structure": {"cell": {"a": 4.469}, "sites": [["Hf", "3c", 0, 0.5, 0.5], ["Ti", "1a", 0, 0, 0], ["N", "1b", 0.5, 0.5, 0.5], ["N", "3d", 0.5, 0, 0]], "relaxed_in": "r²SCAN", "starting_structure": "an ordered model of a disordered alloy, made by putting other elements into a structure from the Materials Project or the Crystallography Open Database and relaxing it with the learned potential PET-OMat"}, "ground_state": {"method": "r²SCAN", "program": "dft", "energy_above_hull_meV_per_atom": 42, "magnetic_order": "antiferromagnetic"}, "notes_on_the_results": {"notes": ["No shifts with pressure are given, since this state's structure is not its own minimum.", "The remaining notes are on the crystal's structure and ground state.", "Only some starts reach its moments, and DFT often gives such a metal moments that the real one lacks, so this one's may not be real.", "Relaxing the crystal in its magnetic order failed or led to another order, so its structure is not its own minimum."]}}